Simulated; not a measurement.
{"formula": "Fr3Bi2Cl9", "space_group": "P-3m1", "property": "electric field gradients and quadrupole couplings", "method": {"name": "r²SCAN+rVV10", "program": "dft", "known_error": "In our tests on 74 crystals, 83 quadrupole couplings of various elements lay typically 10% from the measured ones, and within 25% four times in five, though small ones can be far off."}, "notes": ["The gradients are for atoms at rest. Vzz is the tensor's principal value of largest size. A coupling is the size of eQVzz/h, for the isotope's tabulated quadrupole moment Q (Stone, IAEA, INDC(NDS)-0833, 2021, and for Bi arXiv:2503.19488). A site's number counts its element's sites in the structure's order. The gradients are calculated with harder PAW data than usual, which can change the gradients at elements other than Bi by about a tenth.", "Spin–orbit coupling is left out, which can move the gradients at and beside Bi. In our tests it moved some heavy elements' by next to nothing, and Bi's in Bi₂Se₃ by over half.", "The remaining notes are on the crystal's structure and ground state.", "Nearly all the compounds of Fr from which the hull is built are copies of like elements' compounds, so a missing competing phase is likelier than usual.", "Without spin–orbit coupling, the gap in r²SCAN+rVV10 of a compound of Pb, Bi or Po can be far wider than the real one, as it is in PbTe and Bi₂Te₃.", "With spin–orbit coupling a gap in r²SCAN+rVV10 is usually too narrow, so it needn't be nearer the real one than the gap without."], "values": {"sites": {"Fr1": {"Vzz_1e21_V_per_m2": -1.94, "asymmetry": 0.0}, "Fr2": {"Vzz_1e21_V_per_m2": 2.4, "asymmetry": 0.0}, "Bi": {"Vzz_1e21_V_per_m2": -4.5, "asymmetry": 0.0, "Vzz_axis": "along c", "isotope": "209Bi", "quadrupole_coupling_size_MHz": 45.9, "highest_NQR_line_MHz": 7.65}, "Cl1": {"Vzz_1e21_V_per_m2": 9.95, "asymmetry": 0.03, "isotope": "35Cl", "quadrupole_coupling_size_MHz": 19.7, "highest_NQR_line_MHz": 9.83}, "Cl2": {"Vzz_1e21_V_per_m2": 11.5, "asymmetry": 0.0, "isotope": "35Cl", "quadrupole_coupling_size_MHz": 22.6, "highest_NQR_line_MHz": 11.3}}}, "structure": {"cell": {"a": 7.61, "c": 9.426}, "sites": [["Fr", "1a", 0, 0, 0], ["Fr", "2d", "1/3", "2/3", 0.3376], ["Bi", "2d", "1/3", "2/3", 0.8102], ["Cl", "3e", 0.5, 0, 0], ["Cl", "6i", 0.1677, 0.8323, 0.663]], "relaxed_in": "r²SCAN+rVV10", "starting_structure": "a guess, made by putting other elements into another crystal's structure, with its cell estimated from like compounds, by learned potentials and a fit to DFT's volumes"}, "ground_state": {"method": "r²SCAN+rVV10", "program": "dft", "energy_above_hull_meV_per_atom": 0, "magnetic_order": "none"}, "notes_on_the_results": {"notes": ["By Löwdin's projections, Bi's p orbital along the axis of Vzz holds 0.64 electrons, and the two across it 0.62 each on average. These counts move charge from anions to cations, so they compare only between sites with like neighbours, and to about 0.03 electron. In our tests an imbalance of under 0.2 electron followed the gradient poorly."]}, "run_times": {"this_property": ["r²SCAN+rVV10 single point with electric field gradients (14 atoms, 100 k-points, 800 eV cutoff): 47 s on 4 vCPUs (AMD EPYC).", "r²SCAN+rVV10 single point (14 atoms, 100 k-points): 29 s on 4 vCPUs (AMD EPYC).", "Together these used 5.1 vCPU-minutes."]}}